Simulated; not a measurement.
{"formula": "Ni3In", "space_group": "P6_3/mmc", "property": "surface energy and work function", "of": {"face": "(1 0 -1 1)", "termination": "2 Ni, with NiIn at 1.03 Å beneath it as cut"}, "method": {"name": "r²SCAN on a slab", "program": "dft", "known_error": "In our r²SCAN tests on four faces of Fe and Ni, work functions were 0.25 to 1.0 eV too low, and Fe's mean surface energy matched measurement; other magnets' are untested."}, "notes": ["The slab was started in the crystal's magnetic order, and no other was tried at the face.", "The surface stress is rough: in our test on one face of a metal, it went from 0.8 to 1.9 N/m with the mesh and the thickness.", "The moments are sizes, for each element's outermost atoms, however deep those lie. Each is within a sphere whose radius is about 0.4 of its atom's shortest bond, so a change in that bond at the face changes the value by that alone.", "The cut breaks 30.4 Ni–In (2.64 to 2.65 Å) and 30.4 Ni–Ni (2.53 to 2.83 Å) bonds per nm², for the two new faces together.", "The slab is bare and stoichiometric. A learned potential (PET-OMat) chose its cut and starting positions, from which r²SCAN relaxed it. A reconstruction may have been missed, and no other thickness was tried."], "caution": "The crystal's structure or ground state is in some doubt; see the notes after the results.", "structure": {"cell": {"a": 5.298, "c": 4.176}, "sites": [["Ni", "6h", 0.844, 0.688, 0.25], ["In", "2c", "1/3", "2/3", 0.25]], "relaxed_in": "r²SCAN", "starting_structure": "a calculated one from the Materials Project", "slab": {"atoms": 64, "thickness_A": 12.3, "surface_cell": {"a": 6.73, "b": 10.11, "gamma": 75.2}}}, "values": {"surface_energy_J_per_m2": 1.76, "work_function_eV": 4.33, "tensile_surface_stress_averaged_over_directions_N_per_m": 1.3, "outer_atoms_move_out_from_slab_middle_A": {"Ni": -0.22}, "moment_within_spheres_of_topmost_atoms_μB": {"Ni": 0.61}, "their_moment_within_spheres_in_the_crystal_μB": {"Ni": 0.41}}, "ground_state": {"method": "r²SCAN", "program": "dft", "energy_above_hull_meV_per_atom": 51, "magnetic_order": "antiferromagnetic"}, "notes_on_the_results": {"notes": ["The remaining notes are on the crystal's structure and ground state.", "DFT often gives a metal weak moments that the real one lacks, so this one's may not be real.", "In its magnetic order, a distortion strains the crystal by up to 0.3% and shifts atoms by up to 0.01 Å, which is averaged out in the structure that is given."]}, "run_times": {"this_property": ["The learned potential PET-OMat, first guess at the structure, which DFT may not use (16 atoms): 8 s on 4 vCPUs (Intel Xeon).", "The learned potential PET-OMat, screening and relaxations of candidate slabs, 3 runs (at most 96 atoms): from 40 s (1 face) to 2.1 min (10 faces) on 16 vCPUs, summing to 3.4 min.", "r²SCAN relaxation in a fixed cell, 3 runs (spin-polarised, cell with vacuum): from 7.2 min (48 atoms, 28 k-points, 4 steps) to 59 min (64 atoms, 24 k-points, 4 steps) on 16 vCPUs (AMD EPYC), summing to 75 min.", "r²SCAN single point, 5 runs (spin-polarised): from 71 s (16 atoms, 1,144 k-points) to 18 min (48 atoms, 66 k-points, cell with vacuum) on 16 vCPUs, summing to 38 min.", "r²SCAN single point (64 atoms, 54 k-points, spin-polarised, cell with vacuum): 28 min on 32 vCPUs (Intel Xeon).", "Together these used 46 vCPU-hours.", "These runs were for 3 cuts of its faces together."]}}